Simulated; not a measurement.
{"formula": "GdO(NO3)", "space_group": "Aem2", "property": "relaxed structure and formation energy", "method": {"name": "r²SCAN+rVV10", "program": "dft", "known_error": "On layered crystals in our tests, it missed measured formation enthalpies by 0.08 eV per atom and volumes by 1.9% on average. Its competing phases and elements may have used any of our builds. Put on one zero, their energies agreed within 0.13 meV per atom in nine of ten, but about one magnetic run in fifty ended in another state."}, "notes": ["A learned potential took the relaxation's first steps, and DFT finished it. No distortion of lower symmetry was looked for, except any that an order of spins or orbitals brings, so the crystal may be unstable against one.", "The hull is built from a list of measured and predicted phases of these elements, in the same method. Most of those were relaxed by a learned potential and then loosely by DFT, which in a few left the potential's cell as it was.", "A label such as O1 counts that element's sites, in the structure's order.", "The formation energy is relative to ferromagnetic hcp Gd, N₂ molecules and O₂ molecules.", "The gap in r²SCAN+rVV10 is typically 20 to 30% too narrow, by our tests.", "r²SCAN+rVV10 can choose the wrong magnetic order, or give one to a crystal that really has none."], "caution": "Some of these results are doubtful; see the notes after them.", "values": {"formation_energy_eV_per_atom": -1.824, "energy_above_hull_meV_per_atom": 0, "cohesive_energy_eV_per_atom": 5.24, "band_gap_eV": 3.36, "gap_is_direct": false, "least_direct_gap_eV": 3.39, "density_g_per_cm3": 5.31, "volume_Å3_per_atom": 12.27, "magnetic_order": "antiferromagnetic", "kind_of_order_is_decided_in_this_method": true, "net_moment_μB_per_formula_unit": 0.0, "dimensions_of_bonding": 2, "is_polar": true, "nearest_neighbours_Å": {"N–O": 1.19, "Gd–O": 2.25}, "neighbours": {"Gd": "8 O at 2.25 to 2.59 Å [distorted GdO₈ cube]", "N": "3 O (1 at 1.19 and 2 at 1.29 Å)", "O1": "4 Gd (2 at 2.25 and 2 at 2.32 Å)", "O2": "1 N at 1.19 Å", "O3": "1 N at 1.29 Å and 2 Gd at 2.55 and 2.59 Å"}, "shortest_distances_of_other_pairs_Å": {"Gd–Gd": 3.61}, "lowest_mixture_of_other_formulas": [{"formula": "Gd(NO3)3", "space_group": "P2_1/c", "share_of_atoms": 0.722, "formation_energy_eV_per_atom": -1.067, "structure_is_from": "the Materials Project"}, {"formula": "Gd2O3", "space_group": "Ia-3", "share_of_atoms": 0.278, "formation_energy_eV_per_atom": -3.772, "structure_is_from": "the Materials Project"}], "energy_above_that_mixture_meV_per_atom": -5}, "structure": {"cell": {"a": 9.474, "b": 5.526, "c": 5.626}, "sites": [["Gd", "4c", 0.1225, 0.25, 0], ["N", "4c", 0.3508, 0.25, 0.3798], ["O", "4a", 0, 0, 0.2404], ["O", "4c", 0.4552, 0.25, 0.4978], ["O", "8d", 0.2895, 0.0548, 0.309]], "relaxed_in": "r²SCAN+rVV10", "before_relaxation": {"source": "a calculated one, made by putting other elements into a structure from the Materials Project or the Crystallography Open Database and relaxing it with the learned potential PET-OMat", "space_group": "Aem2", "cell": {"a": 10.898, "b": 5.575, "c": 5.686}, "sites": [["Gd", "4c", 0.1068, 0.25, 0], ["N", "4c", 0.3128, 0.25, 0.3615], ["O", "4a", 0, 0, 0.2396], ["O", "4c", 0.4076, 0.25, 0.4719], ["O", "8d", 0.2567, 0.0543, 0.2956]]}}, "notes_on_the_results": {"notes": ["The crystal's relaxation moved far from the starting structure.", "Through its 8 O, Gd shares edges with 8 Gd and 1 N, and corners with 2 N. Through its 3 O, N shares an edge with 1 Gd, and corners with 2 Gd.", "The strongest bonds, judged by their lengths, form layers, and the shortest contact between those is N–O at 2.83 Å.", "Another structure of this formula, one built by analogy with a form of NdNO₄, in space group Pnma, lies 196 meV per atom above the crystal.", "The band gap is indirect, from the zone-boundary point k = (0, 0, 1) to the zone-boundary point k = (0.5, 0, 1). The least direct gap lies at the zone-boundary point k = (0.5, 0, 1). Here k is in the reciprocal axes of the conventional cell."]}, "run_times": {"relaxation_and_ground_state": ["r²SCAN+rVV10 single point, 11 runs (spin-polarised): from 14 s (12 atoms, 64 k-points, light settings) to 33 s (24 atoms, 32 k-points, light settings) on 4 vCPUs (Intel Xeon), summing to 4.8 min.", "r²SCAN+rVV10 single point, 4 runs (spin-polarised, light settings): from 12 s (12 atoms, 144 k-points) to 17 s (24 atoms, 72 k-points) on 16 vCPUs (Intel Xeon), summing to 57 s.", "r²SCAN+rVV10 relaxation, 4 runs (12 atoms, 64 k-points, spin-polarised): from 14 s (2 steps) to 1.7 min (13 steps) on 4 vCPUs, summing to 3.3 min.", "r²SCAN+rVV10 relaxation, 2 runs (12 atoms, 256 k-points, spin-polarised): 12 s (3 steps) and 20 s (2 steps) on 16 vCPUs.", "r²SCAN+rVV10 single point with band energies, 2 runs (12 atoms, 256 k-points, spin-polarised): 36 s (bands at 22 k-points) and 56 s (bands at 133 k-points) on 4 vCPUs.", "r²SCAN+rVV10 single point with band energies (12 atoms, 256 k-points, bands at 11 k-points, spin-polarised): 10 s on 16 vCPUs (AMD EPYC).", "Together these used 65 vCPU-minutes."]}}